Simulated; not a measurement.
{"formula": "Mg2SiS4", "space_group": "Pnma", "property": "point defect", "of": {"defect": "Al on Si's site"}, "method": {"name": "HSE06 supercell at one k-point, with the atoms held where r²SCAN left them after a search in PBEsol, and corrected for its size", "program": "VASP 6.6.1, with our DFT code for the band gap and the permittivities, and pydefect 0.10.1 for the correction", "known_error": "Only two deep acceptors' levels were checked, which were 0.06 and 0.13 eV deeper than measured; it binds localised holes less deeply than our study in r²SCAN, by up to 2 eV in the widest gaps."}, "notes": ["Charges from +3 to −1 were calculated, in a supercell of 56 atoms whose images lie 9.5 Å apart. There, at one mean-value k-point, away from Γ, VASP relaxed 13 defect structures with PBEsol, and then, with r²SCAN, the best at each charge that the defect held. A relaxation stops, often at its first step in the second functional, once it is predicted to gain under 4 meV more in the first or 8 meV in the second, and that gain is counted. One that runs out of steps may have up to 50 meV left. The size correction (after Kumagai and Oba) uses a static permittivity of 8.5 to 9.5 by axis.", "This Al has no valence electron left to give once the defect's charge is −1, so at +1 the further holes are on the host's atoms, some of which may have formed a new bond. Only the nearest neighbours are listed, so longer bonds may be left out.", "The remaining notes are on the crystal's structure and ground state.", "The gap in r²SCAN is typically 20 to 30% too narrow, by our tests."], "caution": "Some of these results are doubtful; see the notes after them.", "values": {"host_band_gap_eV": 4.03, "stable_charges": null, "transition_levels": [{"charges": "+1/-1", "above_valence_band_eV": null, "below_conduction_band_eV": null}]}, "structure": {"cell": {"a": 12.722, "b": 7.434, "c": 5.926}, "sites": [["Mg", "4a", 0, 0, 0], ["Mg", "4c", 0.2312, 0.25, 0.4927], ["Si", "4c", 0.4105, 0.25, 0.9059], ["S", "4c", 0.065, 0.25, 0.739], ["S", "4c", 0.4078, 0.25, 0.2611], ["S", "8d", 0.1661, 0.5242, 0.2533]], "relaxed_in": "r²SCAN", "starting_structure": "a calculated one from the Materials Project"}, "ground_state": {"method": "r²SCAN", "program": "our DFT code", "energy_above_hull_meV_per_atom": 0, "magnetic_order": "none"}, "notes_on_the_results": {"notes": ["VASP then ran HSE06 on four of the defect's structures and on the perfect cell, with the atoms held. Those are the states that were stable in r²SCAN or might become so, and the hybrid hasn't tested any other charge. The valence-band top is the perfect cell's highest level, moved by r²SCAN's step from its k-point to the true top, and the gap of 4.0 eV is HSE06's by our DFT code.", "As the Fermi level rises through the gap, the defect's charge seems to go from +1 to −1. (+1/−1) isn't settled: at a charge of 0, the study in r²SCAN, with self-interaction taken out, traps its hole, and the hybrid binds it less than that study does, and by under 0.6 eV if at all, on a structure from that study. Whatever that state's energy, the charges +1 and −1 cross 0.37 eV above the valence-band top and 3.66 eV below the conduction-band bottom, so the acceptor level is at least that deep. The charge of +1 may not be stable at all, since the state at a charge of 0 may lie lower.", "Counting from the valence-band top, the study from r²SCAN's energies, in the same gap, has (0/−1) at 0.69 eV. That study's energy at a charge of 0 isn't plain r²SCAN's, whose self-interaction tends to spread a carrier. The trapped hole's energy is taken from its orbital, as calculated in the same structure without that carrier.", "At a charge of −1, it has 4 S at 2.20 to 2.25 Å, where Si had 4 S at 2.11 to 2.14 Å. At a charge of +1, it has 4 S at 2.16 to 2.29 Å, where Si had 4 S at 2.11 to 2.14 Å, and lies 0.5 Å off the site, and 2 S atoms have moved 0.8 Å off their sites.", "With self-interaction taken out, the study in r²SCAN traps a hole 0.69 eV from the valence-band top, at a charge of 0. Methods can differ by half an eV or more on such a carrier, even on one structure.", "These further numbers aren't settled. A state at a charge of 0 isn't counted, since a carrier is bound less than in r²SCAN with its self-interaction taken out. If it is counted, then by HSE06's own states, at +2, +1, 0 and −1, the metastable (0/−1) lies 0.26 eV above the valence-band top.", "No starting structure put a second hole into the first one's distortion, so a state with two may lie lower than any here, which would deepen its level or add one.", "HSE06 often makes so wide a gap too narrow, by a few tenths of an eV or, in the widest, by over 2 eV, so levels may lie further from one edge or both than is given, and one just inside the true gap may be missed."]}, "run_times": {"this_property": ["Our DFT code, r²SCAN single point (28 atoms, 16 k-points): 14 s on 4 vCPUs (AMD EPYC).", "Our DFT code, HSE06 single point (28 atoms, 18 k-points): 57 s on 32 vCPUs (AMD EPYC).", "Our DFT code, r²SCAN single point with band energies (28 atoms, 40 k-points, bands at 4 k-points): 11 s on 16 vCPUs (AMD EPYC).", "Our DFT code, r²SCAN DFPT Γ-point phonons, permittivity and Born charges with their ground state (28 atoms, 16 k-points, further k-points of its own for the field's response): 87 s on 16 vCPUs (AMD EPYC).", "pydefect, finite-size charge corrections, 24 runs: 2 to 4 s each on 4 vCPUs, summing to 57 s.", "Its runs, timed or not, include those on the perfect crystal, and the semilocal search for the defect's structures."]}}